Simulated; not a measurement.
{"formula": "LaHo3S6", "space_group": "P2_1/m", "property": "relaxed structure and formation energy", "method": {"name": "r²SCAN", "program": "our DFT code", "known_error": "On compounds of trivalent lanthanides with 4f in the core in our tests, it missed measured volumes by 1.5% and five formation enthalpies by 0.1 eV per atom on average. Its competing phases and elements may have used any of our builds. Put on one zero, their energies agreed within 0.13 meV per atom in nine of ten, but about one magnetic run in fifty ended in another state."}, "notes": ["A learned potential took the relaxation's first steps, and DFT finished it. No distortion of lower symmetry was looked for, except any that an order of spins or orbitals brings, so the crystal may be unstable against one.", "The hull is built from a list of measured and predicted phases of these elements, in the same method. Most of those were relaxed by a learned potential and then loosely by DFT, which in a few left the potential's cell as it was.", "A label such as Ho1 counts that element's sites, in the structure's order.", "The formation energy is relative to double hcp La, hcp Ho (taken without spin, though weak 5d moments would lower that metal by about 20 meV per atom in r²SCAN with 4f frozen) and orthorhombic S₈.", "Our list of phases has no other structure of this formula, so none was compared.", "Ho is calculated as trivalent, with its 4f electrons held in the core, so their moment and levels are left out. Its PAW file is pslibrary's, regenerated with an added f projector that was set by agreement with VASP.", "Holding 4f in the core leaves false steps in formation energy from one lanthanide to the next. The energy above the hull mostly cancels these steps. A frozen 4f shell overstates the lanthanides' contraction. In our r²SCAN tests against measured cells, insulators' volumes were typically 2% too large with Pr or Nd and 1 to 2% too small with Dy to Tm, against 0.5% too large with Y, La or Lu.", "The gap in r²SCAN is typically 20 to 30% too narrow, by our tests."], "values": {"formation_energy_eV_per_atom": -2.458, "energy_above_hull_meV_per_atom": 0, "band_gap_eV": 1.37, "gap_is_direct": true, "least_direct_gap_eV": 1.37, "density_g_per_cm3": 5.78, "volume_Å3_per_atom": 23.73, "magnetic_order_without_4f_moments": "none", "dimensions_of_bonding": 3, "is_polar": false, "nearest_neighbours_Å": {"Ho–S": 2.65, "La–S": 2.94}, "neighbours": {"La": "8 S at 2.94 to 3.07 Å", "Ho1 and Ho2": "6 S at 2.65 to 2.78 Å [HoS₆ octahedron, angles 83 to 99°]", "Ho3": "7 S at 2.68 to 2.91 Å", "S1": "2 Ho at 2.91 Å and 3 La (2 at 2.94 and 1 at 2.97 Å)", "S2 and S3": "4 Ho at 2.66 to 2.88 Å", "S4": "3 Ho (2 at 2.77 and 1 at 2.85 Å) and 2 La at 3.07 Å", "S5": "3 Ho (2 at 2.65 and 1 at 2.72 Å) and 1 La at 3.02 Å", "S6": "3 Ho (1 at 2.71 and 2 at 2.78 Å) and 2 La at 3.07 Å"}, "shortest_distances_of_other_pairs_Å": {"La–Ho": 4.0, "La–La": 4.0, "Ho–Ho": 4.0}, "lowest_mixture_of_other_formulas": [{"formula": "Ho2S3", "space_group": "Ia-3", "share_of_atoms": 0.5, "formation_energy_eV_per_atom": -2.411, "structure_is_by_analogy": true}, {"formula": "LaHoS3", "space_group": "P2_1/m", "share_of_atoms": 0.5, "formation_energy_eV_per_atom": -2.479, "structure_is_from": "the Materials Project"}], "energy_above_that_mixture_meV_per_atom": -13}, "structure": {"cell": {"a": 11.066, "b": 3.997, "c": 11.337, "beta": 108.82}, "sites": [["La", "2e", 0.0512, 0.25, 0.1955], ["Ho", "2e", 0.1613, 0.25, 0.588], ["Ho", "2e", 0.4451, 0.25, 0.3334], ["Ho", "2e", 0.6788, 0.25, 0.0012], ["S", "2e", 0.1211, 0.25, 0.9632], ["S", "2e", 0.393, 0.25, 0.5563], ["S", "2e", 0.478, 0.25, 0.111], ["S", "2e", 0.7298, 0.25, 0.7702], ["S", "2e", 0.8017, 0.25, 0.2513], ["S", "2e", 0.9178, 0.25, 0.5916]], "relaxed_in": "r²SCAN", "before_relaxation": {"source": "a calculated one from the Materials Project", "space_group": "P2_1/m", "cell": {"a": 11.065, "b": 3.995, "c": 11.327, "beta": 108.85}, "sites": [["La", "2e", 0.0509, 0.25, 0.1954], ["Ho", "2e", 0.1614, 0.25, 0.5883], ["Ho", "2e", 0.4448, 0.25, 0.3334], ["Ho", "2e", 0.6786, 0.25, 0.0011], ["S", "2e", 0.1211, 0.25, 0.9633], ["S", "2e", 0.3931, 0.25, 0.5568], ["S", "2e", 0.4781, 0.25, 0.1113], ["S", "2e", 0.7301, 0.25, 0.7702], ["S", "2e", 0.802, 0.25, 0.2511], ["S", "2e", 0.9178, 0.25, 0.5916]]}}, "notes_on_the_results": {"notes": ["Through its 8 S, La shares faces with 2 La and 1 Ho, edges with 2 La and 6 Ho, and corners with 6 Ho. Through its 6 S, Ho1 shares edges with 3 La and 4 Ho, and corners with 2 La and 5 Ho (Ho–S–Ho 117 to 129°). Through its 6 S, Ho2 shares edges with 1 La and 6 Ho, and corners with 2 La and 4 Ho (Ho–S–Ho 117 to 140°). Through its 7 S, Ho3 shares a face with 1 La, edges with 2 La and 6 Ho, and corners with 2 La and 3 Ho.", "The relaxed crystal is itself among the listed phases, one from the Materials Project, and the Materials Project or the COD lists a sample in its space group.", "No moments survive from a start with parallel spins.", "The band gap is direct, at Γ."]}, "run_times": {"relaxation_and_ground_state": ["The learned potential PET-OMat, first guess at the structure, which DFT may not use (20 atoms): 8 s on 4 vCPUs (Intel Xeon).", "Our DFT code, r²SCAN single point (20 atoms, 24 k-points, spin-polarised): 28 s on 4 vCPUs (AMD EPYC).", "Our DFT code, r²SCAN single point (20 atoms, 84 k-points): 12 s on 16 vCPUs (AMD EPYC).", "Our DFT code, r²SCAN relaxation (20 atoms, 24 k-points, 6 steps): 13 s on 16 vCPUs (AMD EPYC).", "Our DFT code, r²SCAN single point with band energies (20 atoms, 20 k-points, bands at 57 k-points): 14 s on 16 vCPUs (AMD EPYC).", "Our DFT code, r²SCAN single point with band energies (20 atoms, 20 k-points, bands at 5 k-points): 22 s on 4 vCPUs (AMD EPYC).", "Together these used 14 vCPU-minutes."]}}